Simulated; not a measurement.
{"reaction": "[Bi(H₂O)₈]³⁺ + NO₃⁻ ⇌ [Bi(NO₃)(H₂O)₇]²⁺ + H₂O", "what": "Binding of NO₃⁻, to give Bi(III) with 1 × nitrate, at a net charge of +2", "ligand": {"name": "nitrate", "as_a_neutral_molecule": "HNO₃", "SMILES_without_its_movable_protons,_and_with_its_donors_numbered": "[O-:1][N+]([O-:2])=[O:3]"}, "about": "An equilibrium in water at 25 °C and infinite dilution, of the sort that decides what wet etches, cleans and polishes dissolve and keep in solution. A complex here has one central atom, and is given in its lowest form found, with whatever number of bound waters that has. Ions and ligands are crossed to fill series, so many of these species would really precipitate, polymerise or react further, or form too slowly to be seen, and none of that is considered.", "series": ["Binding of NO₃⁻, to give M(III) with 1 × nitrate, at a net charge of +2", "Binding of L, with a charge of −1, to give Bi(III) with 1 × L, at a net charge of +2", "Binding of NO₃⁻, to give Bi(III) with n × nitrate, at a net charge of +3 − n"], "method": {"solvent": "There are two models of the water, both inside a continuum. The fuller one gives each solute 12 explicit outer waters, beyond any that are bound to its centre. The other has no outer waters. The continuum has no hydrogen bonds, and hydrates small or highly charged ions too weakly, so without outer waters a reaction that neutralises charge is often too favourable by many powers of ten.", "structures": "The learned potential OrbMol-v2, with a cheap continuum and corrections from DFT, searched the number of bound waters, the donors, the protons' places, the shape and the conformation. The lowest forms were then relaxed in B3LYP-D4 by PySCF, in C-PCM water with SMD's radii, with def2-SVP on H to F, def2-TZVP on heavier atoms (less the main groups' f functions), and diffuse functions on N, chalcogens and halogens. They were ranked by their free energy in ωB97M-V, the main method, less 8 kJ/mol for each bound water, which is our estimate of its gain from outer waters. The lowest was given outer waters, as were any close second and any likely form with one or two more bound waters, which may last only among outer ones. The lowest of those was then taken, by that method and the potential's vibrations, or by DFT's own where those were in doubt. It's used in every method. The model with no outer waters uses the form from which that cluster was begun, which needn't be its own lowest. Except under its clusters, a species is described below as it is with no outer waters.", "outer_waters": "The learned potential searched about 250 arrangements of the outer waters on that form, and B3LYP-D4 relaxed the whole of the likeliest cluster in which the solute keeps its protons and ligands. Its vibrations are from one-sided differences of DFT's forces, less the potential's estimate of their anharmonic error. A solute X has the chemical potential of X(H₂O)₁₂, less that of (H₂O)₁₂ at a twelfth of the liquid's concentration. One minimum so stands for the liquid's many arrangements. Bound waters may come off as it relaxes, which leaves more than 12 outer ones, and those further ones are subtracted at water's own chemical potential. The solute's conformation isn't searched again among the waters, so it may keep an inner hydrogen bond that they would really open. A free ligand, or an ion with only water's ligands, usually has the mean of two or three independent searches. Any CCSD(T) value with outer waters is ωB97M-V's, plus what CCSD(T) changes in the reaction without them, in which each proton is for this counted as H₃O⁺ less H₂O. There is none if a species has another form among the waters.", "free_energies": "All methods share the terms for nuclear motion: a rigid rotor with B3LYP-D4's unscaled harmonic vibrations, from differences of its forces, with Grimme's free-rotor entropy for modes under about 100 cm⁻¹. Small imaginary wavenumbers, which waters' nearly free turns often give, count as real. The terms include the spin's multiplicity and the symmetry number, which for a complex and its clusters is that of its donors on the nearest ideal polyhedron, halved if it's chiral and its ligand isn't. A linear complex has the whole molecule's, if that is larger. Other forms, conformers and orbital degeneracy aren't counted. Solutes are at 1 mol/L, and water is the pure liquid.", "energies": "Final energies are single points by PySCF, in the def2-TZVPD basis with density fitting, in SMD's continuum of water at 25 °C, with SMD18's radii for Br and I and at least 2 Å for each metal. Elements past Kr have def2's scalar-relativistic core potentials, and there is no other relativity, no spin–orbit coupling and no counterpoise correction. The second continuum is C-PCM, with 1.2 times the van der Waals radii (1.32 Å for H, and at least 2.4 Å for metals) and no surface tensions. The values in a vacuum are on the same structures. There most ions with two or more negative charges don't bind their last electrons, which only the basis holds in. CCSD(T) is a composite estimate of its basis limit in a vacuum, with ωB97M-V's solvation energy added: Hartree–Fock in quadruple zeta, MP2's correlation extrapolated from triple and quadruple zeta (both by PySCF), and Psi4's DLPNO-CCSD(T) less its local MP2 in triple zeta, with its normal cut-offs, but for a tight one on pairs and looser ones on triples. The bases are jun-cc-pV(n+d)Z for H, B to F and Al to Cl, cc-pwCVnZ for the d block, and aug-cc-pwCVnZ less its highest diffuse shell for the heavier p block, with core potentials from Cu on. The d block's outer cores and the heavier p block's d shells are correlated, and other cores are frozen. On 14 small reactions of ours, the local approximation was 0.014 eV (0.6% of their mean size) from canonical CCSD(T) on average, and at most 0.04 eV (3%), and bound every complex a little too weakly.", "water": "With outer waters, a water molecule's chemical potential is the step from (H₂O)₁₂ to (H₂O)₁₃, by the means of about 16 searches of each. Without them, it's that of one molecule in the continuum, at 55.34 mol/L.", "properties": "Charges, spins and Wiberg's bond orders are of ωB97M-V's orbitals in SMD, in intrinsic atomic orbitals that are built on the free atoms' Hartree–Fock orbitals. The frontier levels are that calculation's too, where the lowest empty one is often a diffuse state, and the dipole is about the centre of mass.", "tests": "Of 464 species that were searched again with twice the starts, 13 came out over 14 kJ/mol lower with outer waters, which is 2.5 powers of ten in a constant, and 13 as much higher. The largest fall was 25 kJ/mol. Of 925 searches of outer waters on ions that had several, 1 ended over 25 kJ/mol above their middle one, or the lower of two. Such a stray is left out, but wouldn't be noticed in a complex with a ligand, which nearly always has only one. In 189 reactions with no outer waters, ωB97M-V/def2-QZVPPD was 2.9 kJ/mol from the main method on average (4.2% of their free energies' mean size). In 189 reactions with no outer waters, ωB97M-V by Psi4 was 0.9 kJ/mol from the main method on average (1.3% of their free energies' mean size).", "runs": "The runs below include those on rival forms, whose warnings needn't apply to the forms that are used."}, "doubts": ["Some of these results are doubtful; see the notes after them."], "results": [{"model": "with 12 outer waters", "equation": "[Bi(H₂O)₈]³⁺ + NO₃⁻ ⇌ [Bi(NO₃)(H₂O)₇]²⁺ + H₂O", "known_error": "Against 553 binding constants that were measured, or follow from measured constants, ωB97M-V's values with 12 outer waters were 2.5 powers of ten off on average (50% of their mean size), with a mean error of +1.8. The other methods' average misses were: PBE0-D3(BJ) 3.3, r²SCAN-D4 2.9, CCSD(T) 2.5 (on 131). Between like-charged cases that differ only in the ion or the ligand, the 2741 changes were off by 67% of their measured mean size, and 92% of the 1754 of a power of ten or more had the right sign. Within one oxidation state, the 2708 changes were off by 67% of their measured mean size, and 92% of the 1736 of a power of ten or more had the right sign. The check of ωB97M-V, whose marks were 2 powers of ten, 50% and 85%, was missed. For the 270 with a ligand that we class, like this one, as binding by one donor, the mean error was +0.3, with a standard deviation of 1.9. For the 51 with this case's charges, the mean error was +0.3, with a standard deviation of 2.1. For the 3 with this ion, the mean error was +3.4. For the 27 with this ligand, the mean error was +0.6, with a standard deviation of 1.5.", "scatter": "Independent searches of one solute's outer waters scatter by about 6 kJ/mol, which here is a standard deviation of about 1.4 in the value.", "log₁₀ K of binding": {"ωB97M-V": 1.8, "PBE0-D3(BJ)": 2.8, "r²SCAN-D4": 2.3, "CCSD(T)": 3.1}, "agreement": "The 4 methods agree in sign, and span 1.3, or 72% of ωB97M-V's value. They share the structures and the model of the water, whose errors aren't in that spread."}, {"model": "with no outer waters", "equation": "[Bi(H₂O)₈]³⁺ + NO₃⁻ ⇌ [Bi(NO₃)(H₂O)₇]²⁺ + H₂O", "known_error": "Against 553 binding constants that were measured, or follow from measured constants, ωB97M-V's values with no outer waters were 9.3 powers of ten off on average (185% of their mean size), with a mean error of +9.3. The other methods' average misses were: PBE0-D3(BJ) 10.0, r²SCAN-D4 10.1, LC-ωPBE-D3(BJ) 10.4, CCSD(T) 9.1 (on 188). Between like-charged cases that differ only in the ion or the ligand, the 2741 changes were off by 121% of their measured mean size, and 93% of the 1754 of a power of ten or more had the right sign. Within one oxidation state, the 2708 changes were off by 120% of their measured mean size, and 93% of the 1736 of a power of ten or more had the right sign. The check of ωB97M-V, whose marks were 2 powers of ten, 50% and 85%, was missed. For the 270 with a ligand that we class, like this one, as binding by one donor, the mean error was +6.9, with a standard deviation of 5.1. For the 51 with this case's charges, the mean error was +10.5, with a standard deviation of 5.4. For the 3 with this ion, the mean error was +9.9. For the 27 with this ligand, the mean error was +2.0, with a standard deviation of 1.7.", "log₁₀ K of binding": {"ωB97M-V": 2.3, "PBE0-D3(BJ)": 2.3, "r²SCAN-D4": 3.0, "LC-ωPBE-D3(BJ)": 1.6, "CCSD(T)": 3.6}, "agreement": "The 5 methods agree in sign, and span 2.0, or 87% of ωB97M-V's value. They share the structures and the model of the water, whose errors aren't in that spread.", "in_another_continuum": {"ωB97M-V in C-PCM": 4.6}}], "free_energy's_parts_kJ_per_mol": {"ωB97M-V energy in a vacuum": -1079.1, "ωB97M-V SMD solvation": 1048.5, "B3LYP-D4 nuclear motion, with spin and symmetry": 17.3, "total with no outer waters": -13.3, "ωB97M-V change to the model with outer waters": 3.2, "total with 12 outer waters": -10.0}, "species": [{"species": "[Bi(H₂O)₈]³⁺", "spin": "singlet", "coordination_number": 8, "shape": "square antiprismatic", "bonds_to_the_centre": [{"donor": "H₂O", "B3LYP-D4_lengths_Å": [2.504, 2.509, 2.511, 2.514, 2.514, 2.516, 2.525, 2.53], "ωB97M-V_bond_orders": [0.24, 0.24, 0.23, 0.23, 0.23, 0.23, 0.23, 0.23]}], "ωB97M-V_charges_e": {"Bi": 1.86, "H₂O, on average": 0.14}, "most_positive_proton": {"on": "O", "ωB97M-V_charge_e": 0.435, "B3LYP-D4_bond_length_Å": 0.972}, "ωB97M-V_levels_eV": {"highest filled": -11.112, "lowest empty": 0.342}, "ωB97M-V_dipole_D": 4.78, "ωB97M-V_SMD_solvation_energy_kJ_per_mol": -1848.2, "CCSD_T1_diagnostic": 0.0111, "B3LYP-D4_zero_point_energy_kJ_per_mol": 506.8, "B3LYP-D4_symmetric_stretch_of_the_bonds_to_the_centre_cm⁻¹": 307, "symmetry_number": 8, "searched": {"relaxations by the learned potential": 264, "constitutions ranked by DFT": 14, "forms that DFT began to relax": 6}, "other_forms": [{"form": "[Bi(H₂O)₉]³⁺", "spin": "singlet", "shape": "tricapped trigonal prismatic", "donors": {"H₂O": 9}, "free_energy_above_it_with_no_outer_waters_kJ_per_mol": {"ωB97M-V": 1.1, "PBE0-D3(BJ)": 6.5, "r²SCAN-D4": 0.2, "LC-ωPBE-D3(BJ)": 7.2}}, {"form": "[Bi(H₂O)₇]³⁺", "spin": "singlet", "shape": "capped trigonal prismatic", "donors": {"H₂O": 7}, "free_energy_above_it_with_no_outer_waters_kJ_per_mol": {"ωB97M-V": 16.7, "PBE0-D3(BJ)": 12.4, "r²SCAN-D4": 18.5, "LC-ωPBE-D3(BJ)": 12.3}}], "forms_compared_with_outer_waters": {"about": "Each is from its own search, and as DFT left it. Their free energies are by ωB97M-V and the learned potential's vibrations, and are unsure by about 10 kJ/mol. ", "forms": [{"form": "[Bi(H₂O)₈]³⁺", "spin": "singlet", "shape": "square antiprismatic", "donors": {"H₂O": 8}, "free_energy_kJ_per_mol": 0}, {"form": "[Bi(H₂O)₈]³⁺", "spin": "singlet", "shape": "dodecahedral", "donors": {"H₂O": 8}, "free_energy_kJ_per_mol": 7}]}, "its_clusters_with_outer_waters": [{"hydrogen_bonds_given_to_the_outer_waters": 15, "hydrogen_bonds_taken_from_them": 6, "ωB97M-V_charge_on_them_e": 0.73, "B3LYP-D4_bonds_to_the_centre_Å": {"H₂O": [2.469, 2.471, 2.498, 2.564, 2.564, 2.583, 2.588, 2.599]}, "ωB97M-V_chemical_potential_less_that_with_no_outer_waters_kJ_per_mol": -25.7}, {"hydrogen_bonds_given_to_the_outer_waters": 16, "hydrogen_bonds_taken_from_them": 6, "ωB97M-V_charge_on_them_e": 0.73, "B3LYP-D4_bonds_to_the_centre_Å": {"H₂O": [2.464, 2.497, 2.508, 2.54, 2.566, 2.571, 2.582, 2.61]}, "ωB97M-V_chemical_potential_less_that_with_no_outer_waters_kJ_per_mol": -30.3}]}, {"species": "NO₃⁻", "spin": "singlet", "ωB97M-V_most_negative_donor's_charge_e": -0.6, "ωB97M-V_levels_eV": {"highest filled": -9.76, "lowest empty": 1.329}, "ωB97M-V_dipole_D": 0.0, "ωB97M-V_SMD_solvation_energy_kJ_per_mol": -255.6, "CCSD_T1_diagnostic": 0.0188, "B3LYP-D4_zero_point_energy_kJ_per_mol": 36.6, "symmetry_number": 6, "searched": {"relaxations by the learned potential": 132, "constitutions ranked by DFT": 1, "forms that DFT began to relax": 1}, "its_clusters_with_outer_waters": [{"hydrogen_bonds_given_to_the_outer_waters": 0, "hydrogen_bonds_taken_from_them": 5, "ωB97M-V_charge_on_them_e": -0.22, "ωB97M-V_chemical_potential_less_that_with_no_outer_waters_kJ_per_mol": 8.0}, {"hydrogen_bonds_given_to_the_outer_waters": 0, "hydrogen_bonds_taken_from_them": 5, "ωB97M-V_charge_on_them_e": -0.22, "ωB97M-V_chemical_potential_less_that_with_no_outer_waters_kJ_per_mol": 6.3}, {"hydrogen_bonds_given_to_the_outer_waters": 0, "hydrogen_bonds_taken_from_them": 6, "ωB97M-V_charge_on_them_e": -0.24, "ωB97M-V_chemical_potential_less_that_with_no_outer_waters_kJ_per_mol": 8.5}]}, {"species": "[Bi(NO₃)(H₂O)₇]²⁺", "spin": "singlet", "coordination_number": 8, "shape": "square antiprismatic", "bonds_to_the_centre": [{"donor": "O of NO₃", "B3LYP-D4_lengths_Å": [2.589], "ωB97M-V_bond_orders": [0.2]}, {"donor": "H₂O", "B3LYP-D4_lengths_Å": [2.497, 2.498, 2.504, 2.505, 2.52, 2.525, 2.534], "ωB97M-V_bond_orders": [0.25, 0.24, 0.25, 0.24, 0.23, 0.23, 0.23]}], "ωB97M-V_charges_e": {"Bi": 1.85, "NO₃": -0.79, "H₂O, on average": 0.13}, "most_positive_proton": {"on": "O", "ωB97M-V_charge_e": 0.436, "B3LYP-D4_bond_length_Å": 0.973}, "ωB97M-V_levels_eV": {"highest filled": -10.468, "lowest empty": 0.313}, "ωB97M-V_dipole_D": 21.1, "ωB97M-V_SMD_solvation_energy_kJ_per_mol": -1024.4, "CCSD_T1_diagnostic": 0.0143, "B3LYP-D4_zero_point_energy_kJ_per_mol": 489.3, "symmetry_number": 1, "searched": {"relaxations by the learned potential": 528, "constitutions ranked by DFT": 61, "forms that DFT began to relax": 9}, "other_forms": [{"form": "[Bi(NO₃)(H₂O)₆]²⁺", "spin": "singlet", "shape": "dodecahedral", "donors": {"O of NO₃": 2, "H₂O": 6}, "free_energy_above_it_with_no_outer_waters_kJ_per_mol": {"ωB97M-V": -5.1, "PBE0-D3(BJ)": -5.3, "r²SCAN-D4": -3.7, "LC-ωPBE-D3(BJ)": -8.9}}, {"form": "[Bi(NO₃)(H₂O)₅]²⁺", "spin": "singlet", "shape": "pentagonal bipyramidal", "donors": {"O of NO₃": 2, "H₂O": 5}, "free_energy_above_it_with_no_outer_waters_kJ_per_mol": {"ωB97M-V": 7.9, "PBE0-D3(BJ)": 5.6, "r²SCAN-D4": 12.1, "LC-ωPBE-D3(BJ)": 0.6}}], "B3LYP-D4_harmonic_wavenumbers_cm⁻¹": "47i 13i 29 34 50 57 72 79 81 83 89 97 106 108 119 127 134 137 140 149 154 199 208 214 224 235 248 258 301 318 338 439 442 455 456 464 523 543 544 556 557 560 589 707 730 744 827 850 1103 1309 1454 1564 1568 1569 1570 1572 1587 1603 3572 3603 3730 3730 3733 3734 3737 3784 3785 3808 3809 3811 3814 3816", "B3LYP-D4_atoms_Å": "Bi 0.000 0.000 0.000; O 1.438 -2.120 0.375; N 2.460 -2.288 1.109; O 3.012 -3.389 1.133; O 2.889 -1.330 1.797; O 2.364 0.907 0.105; O 0.026 2.236 -1.110; O 0.499 0.039 2.453; O -1.917 -0.137 -1.630; O -1.512 -1.814 0.836; O -1.875 1.276 1.047; O 0.936 -0.750 -2.222; H -2.620 0.496 -1.407; H 1.176 0.004 -2.787; H -0.849 2.658 -1.144; H -2.103 -2.136 0.134; H 2.411 1.799 0.488; H 1.408 -0.324 2.525; H -1.637 2.201 1.230; H 2.821 0.322 0.744; H 1.762 -1.246 -2.090; H -0.998 -2.590 1.119; H -2.134 0.901 1.906; H -1.648 0.080 -2.539; H 0.612 2.883 -0.681; H 0.543 0.942 2.811", "forms_compared_with_outer_waters": {"about": "Each is from its own search, and as DFT left it. Their free energies are by ωB97M-V and the learned potential's vibrations, and are unsure by about 10 kJ/mol. ", "forms": [{"form": "[Bi(NO₃)(H₂O)₇]²⁺", "spin": "singlet", "shape": "dodecahedral", "donors": {"O of NO₃": 1, "H₂O": 7}, "free_energy_kJ_per_mol": 0}, {"form": "[Bi(NO₃)(H₂O)₆]²⁺", "spin": "singlet", "shape": "dodecahedral", "donors": {"O of NO₃": 2, "H₂O": 6}, "free_energy_kJ_per_mol": 1}]}, "its_clusters_with_outer_waters": [{"hydrogen_bonds_given_to_the_outer_waters": 12, "hydrogen_bonds_taken_from_them": 8, "ωB97M-V_charge_on_them_e": 0.56, "B3LYP-D4_bonds_to_the_centre_Å": {"O of NO₃": [2.885], "H₂O": [2.374, 2.421, 2.458, 2.52, 2.557, 2.571, 2.668]}, "ωB97M-V_chemical_potential_less_that_with_no_outer_waters_kJ_per_mol": -26.2}], "the_first_cluster's_B3LYP-D4_atoms_Å": "Bi 0.000 0.000 0.000; O 2.087 -1.991 -0.064; N 3.083 -1.927 0.690; O 3.289 -2.812 1.540; O 3.879 -0.960 0.587; O 2.308 0.970 -0.583; O -0.276 2.404 0.049; O 1.091 -0.034 2.108; O -2.049 -0.251 -1.510; O -0.874 -2.274 0.644; O -1.879 0.521 1.498; O 0.787 -0.250 -2.537; H -2.820 0.227 -1.116; H 1.686 0.098 -2.405; H -0.907 2.744 -0.661; H -1.167 -2.739 -0.177; H 2.445 1.876 -0.220; H 0.671 -0.544 2.851; H -1.603 1.245 2.120; H 2.993 0.387 -0.186; H 0.877 -1.233 -2.672; H -0.237 -2.861 1.125; H -2.165 -0.258 2.056; H -1.863 0.229 -2.355; H 0.565 2.921 0.028; H 1.466 0.813 2.465; O 0.897 -2.942 -2.600; H 1.371 -3.023 -1.755; H -0.050 -3.081 -2.368; O 4.624 0.646 2.826; H 4.425 0.023 2.097; H 5.457 1.071 2.571; O 2.396 2.172 2.920; H 2.254 2.553 3.800; H 3.273 1.705 2.955; O -1.191 1.213 -3.651; H -1.433 1.025 -4.570; H -0.347 0.733 -3.474; O -2.517 -1.706 2.818; H -1.756 -1.709 3.439; H -2.140 -2.146 2.026; O -1.757 -2.963 -1.816; H -2.062 -2.026 -1.846; H -2.521 -3.516 -2.038; O 0.763 -3.701 2.282; H 0.654 -4.652 2.431; H 1.701 -3.567 2.017; O -3.779 1.413 -0.249; H -4.714 1.289 -0.025; H -3.258 1.172 0.553; O 0.023 -1.679 3.955; H 0.332 -2.505 3.510; H 0.393 -1.698 4.851; O -2.069 3.091 -1.750; H -1.811 2.523 -2.508; H -2.807 2.609 -1.318; O 2.170 3.430 0.533; H 2.301 3.164 1.477; H 2.669 4.247 0.387; O -0.987 2.739 2.752; H -0.176 2.575 3.260; H -0.675 2.882 1.833"}], "notes_on_the_results": {"doubts": ["[Bi(NO₃)(H₂O)₇]²⁺: Other clusters with outer waters were dropped as DFT relaxed them (in 1 attempt, a ligand came off the centre), so any that lasted may be untypical."]}, "run_times": ["a search by a learned potential (OrbMol-v2, with a cheap continuum), with single points by B3LYP-D4 in C-PCM water in PySCF, 4 runs (3 to 28 atoms): 18 to 549 s each on 8 vCPUs (AMD EPYC).", "relaxation of the likeliest forms by B3LYP-D4 in C-PCM water, in PySCF, 2 runs (26 to 28 atoms): 1,050 to 1,127 s each on 8 vCPUs (AMD EPYC).", "a search by a learned potential (OrbMol-v2, with a cheap continuum), with single points and forces by B3LYP-D4 in C-PCM water in PySCF, 3 runs (23 to 28 atoms): 463 to 829 s each on 8 vCPUs (AMD EPYC).", "relaxation of the likeliest forms by B3LYP-D4 in C-PCM water, in PySCF, 2 runs (3 to 4 atoms): 17 to 21 s each on 4 vCPUs (AMD EPYC).", "vibrations by B3LYP-D4 in C-PCM water, in PySCF, 2 runs (3 to 4 atoms): 5 to 14 s each on 4 vCPUs (AMD EPYC, Intel Xeon).", "def2-TZVPD single points in PySCF, in four functionals in SMD water, and in ωB97M-V also in C-PCM and a vacuum, 10 runs (3 to 28 atoms): 11 to 1,151 s each on 4 vCPUs (AMD EPYC, Intel Xeon).", "vibrations by B3LYP-D4 in C-PCM water, in PySCF, 6 runs (20 to 28 atoms): 353 to 1,092 s each on 16 vCPUs (AMD EPYC, Intel Xeon).", "a search of outer waters by a learned potential (OrbMol-v2, with a cheap continuum), 9 runs (40 to 64 atoms): 620 to 1,943 s each on 32 vCPUs (AMD EPYC, Intel Xeon).", "relaxation with outer waters by B3LYP-D4 in C-PCM water, in PySCF, 8 runs (40 to 64 atoms): 320 to 1,373 s each on 16 vCPUs (AMD EPYC, Intel Xeon).", "def2-TZVPD single points in PySCF, in three functionals in SMD water, 6 runs (59 to 64 atoms): 803 to 1,095 s each on 32 vCPUs (AMD EPYC, Intel Xeon).", "vibrations with outer waters by B3LYP-D4 in C-PCM water, in PySCF, 12 runs (40 to 62 atoms): 1,091 to 2,490 s each on 32 vCPUs (AMD EPYC, Intel Xeon).", "def2-TZVPD single points in PySCF, in three functionals in SMD water, 3 runs (40 atoms): 1,095 to 1,129 s each on 8 vCPUs (Intel Xeon).", "relaxation with outer waters by B3LYP-D4 in C-PCM water, in PySCF (62 atoms): 1,118 s on 32 vCPUs (AMD EPYC)."]}